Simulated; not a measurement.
{"formula": "LaNiP", "space_group": "P6_3/mmc", "property": "plasma frequency and Fermi velocity", "method": {"name": "r²SCAN", "program": "The DFT code and BoltzTraP2 26.3.1", "known_error": "In our tests on 28 metals, its plasma frequencies missed the measured ones by 13% in the median and were mostly too high, most of all in the magnets Fe and FeSn, at 1.7 and 2.6 times the measured."}, "notes": ["BoltzTraP2 interpolated the bands from 224 irreducible k-points. The sums over the Fermi surface are at 300 K, without spin–orbit coupling. The plasma frequency is Drude's, unscreened. All electrons are taken to have one mean free path λ, which isn't calculated. Correlations that make electrons heavier are left out."], "structure": {"cell": {"a": 4.015, "c": 16.475}, "sites": [["La", "2a", 0, 0, 0], ["La", "2b", 0, 0, 0.25], ["Ni", "4f", "1/3", "2/3", 0.1236], ["P", "4f", "1/3", "2/3", 0.6255]], "relaxed_in": "r²SCAN", "starting_structure": "a calculated one from the Materials Project"}, "values": {"plasma_frequency_eV": 2.35, "rms_fermi_velocity_1e5_m_per_s": 2.85, "resistivity_times_mean_free_path_1e-16_ohm_m2": 27.7, "lowest_plasma_frequency_eV": 1.32, "highest_plasma_frequency_eV": 2.72, "resistivity_times_mean_free_path_along_best_axis_1e-16_ohm_m2": 21.2, "resistivity_times_mean_free_path_along_worst_axis_1e-16_ohm_m2": 71.6}, "ground_state": {"method": "r²SCAN", "program": "dft", "energy_above_hull_meV_per_atom": 11, "magnetic_order": "none"}, "notes_on_the_results": {"notes": ["The plasma frequency is 2.72 eV in the ab plane and 1.32 along c, with a root mean square of 2.35.", "The resistivity times λ is 21.2 × 10⁻¹⁶ Ω m² in the ab plane and 71.6 along c, with a harmonic mean of 27.7.", "The remaining notes are on the crystal's structure and ground state.", "The crystal lies 11 meV per atom above another structure of this formula, in space group P6_3/mmc too but with its atoms arranged differently."]}, "run_times": {"this_property": ["r²SCAN single point with band energies (12 atoms, 300 k-points, bands at 38 k-points): 12 s on 4 vCPUs (AMD EPYC).", "r²SCAN single point with band energies, 4 runs (12 atoms, 300 k-points): from 6 s (bands at 90 k-points) to 18 s (bands at 320 k-points) on 16 vCPUs (AMD EPYC), summing to 55 s.", "BoltzTraP2, band interpolation and Boltzmann transport, 3 runs (12 atoms, 12 bands): from 5 s (38 irreducible k-points) to 6 s (224 irreducible k-points) on 4 vCPUs (AMD EPYC), summing to 16 s.", "Together these used 17 vCPU-minutes."]}}